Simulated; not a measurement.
{"formula": "AgCuIn2Te4", "space_group": "I-42m", "property": "spin–orbit splittings at the band edges", "method": {"name": "r²SCAN with spin–orbit coupling", "program": "dft", "known_error": "In our tests on 11 semiconductors with no atom heavier than tellurium, r²SCAN's split-off energies were typically 5% under the measured ones (in Carrier and Wei, arXiv:cond-mat/0403409), while its gaps are usually too narrow, and its spin splittings have had only one test against measurement (Sakano et al., arXiv:1205.3005)."}, "notes": ["The bands, and so the gap, were made self-consistent with spin–orbit coupling, with no atom moved.", "The remaining notes are on the crystal's structure and ground state.", "The ground state's two gaps alone don't show whether spin–orbit coupling has inverted the bands.", "r²SCAN+rVV10 puts Cu's and Ag's filled d levels too high, so such a compound's gap is typically 0.6 to 1.1 eV too narrow, and can close.", "With spin–orbit coupling a gap in r²SCAN+rVV10 is usually too narrow, unless the bands are inverted, so it needn't be nearer the real one than the gap without."], "caution": "Some of these results are doubtful; see the notes after them.", "structure": {"cell": {"a": 6.332, "c": 12.583}, "sites": [["Ag", "2a", 0, 0, 0], ["Cu", "2b", 0, 0, 0.5], ["In", "4d", 0, 0.5, 0.25], ["Te", "8i", 0.2365, 0.2365, 0.3855]], "relaxed_in": "r²SCAN+rVV10", "starting_structure": "a calculated one from the Alexandria database"}, "values": {"r²SCAN_gap_without_the_coupling_eV": 0.26, "r²SCAN_gap_with_the_coupling_eV": 0.09, "valence_top_at": "Γ", "conduction_bottom_at": "Γ", "valence_spin_splitting_meV": 0, "valence_spin_splitting_coefficient_α_eV_Å": 0.61, "conduction_spin_splitting_meV": 0, "conduction_spin_splitting_coefficient_α_eV_Å": 0.32}, "ground_state": {"method": "r²SCAN+rVV10", "program": "dft", "energy_above_hull_meV_per_atom": 4, "magnetic_order": "none"}, "notes_on_the_results": {"notes": ["In so narrow a gap the coupling may have inverted the bands, which this calculation doesn't check.", "r²SCAN's gap with the coupling, 0.09 eV, is well under HSE06's with spin–orbit coupling, 0.48, which can make the spin splittings many times too large.", "Without the coupling, the valence edge at Γ has three levels within 66 meV. With it, the second pair of levels there lies 33 meV lower than the first, and the third 559 meV lower. The closest fit to one threefold level has a split-off energy of 539 meV. That doesn't count as a value, since the coupling may have carried them past the other edge.", "Without the coupling, the conduction edge isn't a threefold level that lies clear of the other bands, so it gets no split-off energy.", "Spins at the valence edge: the band's two branches lie within 1 meV of each other. Near Γ they part by 2αk, with a linear coefficient α of 0.61 eV Å across [0 0 1] and next to nothing along it. The two branches carry next to no spin. What they have is about 2% of a full spin, and its share on one axis, 50%, doesn't count.", "Spins at the conduction edge: the band's two branches lie within 1 meV of each other. Near Γ they part by 2αk, with a linear coefficient α of 0.32 eV Å across [0 0 1] and next to nothing along it. The spins turn the opposite way to k as k goes round the point, in Dresselhaus's pattern. Their component along any one axis makes up at most 50% of their squared length, with each direction of k weighted by its splitting squared. By the same measure, Rashba's pattern makes up 0%."]}, "run_times": {"this_property": ["r²SCAN single point, 2 runs (8 atoms): 8 s (36 k-points) and 12 s (147 k-points) on 4 vCPUs (AMD EPYC).", "r²SCAN single point with band energies, 3 runs (8 atoms, 5×5×5 k-mesh): from 10 s (bands at 3 k-points) to 22 s (bands at 61 k-points) on 4 vCPUs (AMD EPYC), summing to 42 s.", "r²SCAN+SOC single point with band energies (8 atoms, 75 k-points, with a search for the band edges over many further k-points): 31 s on 16 vCPUs (AMD EPYC).", "Together these used 12 vCPU-minutes."]}}